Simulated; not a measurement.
{"formula": "CaAg2Ga2", "space_group": "I4/mmm", "property": "Bader charges", "method": {"name": "r²SCAN, with Bader's analysis of the density", "program": "our DFT code", "known_error": "In our tests on over 100 crystals, our DFT code's and VASP's mean charges of an element differed by 0.01 e in the median, and by about 0.3 e at most, in perchlorates, where our DFT code's match a calculation with all the electrons."}, "notes": ["A Bader charge is not an oxidation state: in a salt it's usually smaller, and in an alloy it also counts how the atoms share the space.", "Our own script averages the atoms' charges, and gives any maximum of the density on a bond between two like atoms of a non-metal or metalloid to those atoms.", "Electrons between the atoms, as in an electride, count as an atom's unless the density has a maximum there."], "structure": {"cell": {"a": 4.388, "c": 10.631}, "sites": [["Ca", "2a", 0, 0, 0], ["Ag", "4d", 0, 0.5, 0.25], ["Ga", "4e", 0, 0, 0.3839]], "relaxed_in": "r²SCAN", "starting_structure": "a calculated one from the Open Quantum Materials Database"}, "values": {"mean_charges_e": {"Ca": 1.44, "Ag": -0.52, "Ga": -0.2}, "mean_basin_volumes_Å3": {"Ca": 15.0, "Ag": 22.8, "Ga": 20.8}}, "ground_state": {"method": "r²SCAN", "program": "our DFT code", "energy_above_hull_meV_per_atom": 49, "magnetic_order": "none"}, "run_times": {"this_property": ["Our DFT code, r²SCAN single point with Bader charges (5 atoms, 864 k-points): 13 s on 4 vCPUs (AMD EPYC)."]}}